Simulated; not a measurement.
{"formula": "(NH4)2Mg3(SO4)3(OH)2·2H2O", "space_group": "Cmc2_1", "property": "point defect", "of": {"defect": "interstitial H"}, "method": {"name": "r²SCAN+rVV10 supercell at one k-point, searched from several starting structures in PBEsol, corrected for its size, and set against HSE06's band edges", "program": "VASP 6.6.1, with our DFT code for the band edges and the permittivity, and pydefect 0.10.1 for the correction"}, "notes": ["Charges from +1 to −1 were calculated, in a supercell of 152 atoms whose images lie 9.7 Å apart. There, at one mean-value k-point, away from Γ, VASP relaxed twelve defect structures with PBEsol, and then, with r²SCAN+rVV10, the best at each charge that the defect held. A relaxation stops, often at its first step in the second functional, once it is predicted to gain under 4 meV more in the first or 8 meV in the second, and that gain is counted. One that runs out of steps may have up to 50 meV left. The size correction (after Kumagai and Oba) uses a static permittivity of 5.7 to 8.6 by axis.", "Only its likeliest places were calculated, so a lower one may have been missed. Only the nearest neighbours are listed, so longer bonds may be left out.", "The remaining notes are on the crystal's structure and ground state.", "The gap in r²SCAN+rVV10 is typically 20 to 30% too narrow, by our tests."], "caution": "Some of these results are doubtful; see the notes after them.", "values": {"stable_charges": null, "transition_levels": null, "formation_energy_with_fermi_level_at_valence_band_top_eV": null, "formation_energy_with_fermi_level_in_mid_gap_eV": null}, "structure": {"cell": {"a": 17.955, "b": 7.447, "c": 9.773}, "sites": [["N", "8b", 0.1943, 0.0357, 0.0023], ["H", "4a", 0, 0.1958, 0.5068], ["H", "4a", 0, 0.473, 0.7565], ["H", "8b", 0.084, 0.1664, 0.7125], ["H", "8b", 0.1631, 0.2575, 0.7113], ["H", "8b", 0.1571, 0.0532, 0.5458], ["H", "8b", 0.219, 0.0207, 0.4177], ["H", "8b", 0.1677, 0.1528, 0.9777], ["H", "8b", 0.2354, 0.059, 0.0731], ["Mg", "4a", 0, 0.1984, 0.26], ["Mg", "8b", 0.085, 0.4602, 0.5432], ["S", "4a", 0, 0.1879, 0.939], ["S", "8b", 0.1725, 0.2994, 0.2694], ["O", "4a", 0, 0.0772, 0.8125], ["O", "4a", 0, 0.0707, 0.0606], ["O", "4a", 0, 0.3074, 0.4555], ["O", "4a", 0, 0.4531, 0.1753], ["O", "8b", 0.0672, 0.3026, 0.9363], ["O", "8b", 0.1136, 0.1605, 0.2592], ["O", "8b", 0.1189, 0.2325, 0.6549], ["O", "8b", 0.1605, 0.4091, 0.3931], ["O", "8b", 0.1711, 0.413, 0.1447], ["O", "8b", 0.2455, 0.209, 0.279]], "relaxed_in": "r²SCAN+rVV10", "starting_structure": "a measured one from the Crystallography Open Database"}, "ground_state": {"method": "r²SCAN+rVV10", "program": "our DFT code", "energy_above_hull_meV_per_atom": 0, "magnetic_order": "none"}, "notes_on_the_results": {"notes": ["At a charge of −1 this H may instead take a proton from one of the host's O–H or N–H bonds and form H₂, as it did in several other hosts in our runs in r²SCAN. The search can miss that form, and it may well be the lower one here. The energy at −1 would then be too high, and so would the level at which that charge sets in, perhaps by about 5% of the band gap.", "The band edges are HSE06's, by our DFT code, 7.2 eV apart. Aligned by the mean electrostatic potential, HSE06's valence-band top lies 0.84 eV below r²SCAN+rVV10's, and its conduction-band bottom 0.48 eV above r²SCAN+rVV10's, whose gap is 5.91 eV with the supercell's settings. Unless it is said below, a deep level stays put while those edges move, so its depth changes by that edge's shift.", "The defect's levels aren't settled, since at a charge of 0 and −1 a run didn't finish or didn't settle.", "The study goes on without counting those runs of the defect, so none of the numbers below is settled. That leaves no calculated state at a charge of 0, though one there may be stable. It may lie far lower, so any formation energy below may be far too high, and any charge beyond those that were calculated is a guess. As the Fermi level rises through the gap, the defect's charge goes from +1 to −1. (+1/−1) isn't settled: at a charge of 0, a state that holds its electron may be missing. Whatever that state's energy, the charges +1 and −1 cross 4.57 eV above the valence-band top and 2.66 eV below the conduction-band bottom, so the donor level is at least that deep. The charge of −1 may not be stable at all, since the state at a charge of 0 may lie lower.", "At a charge of +1, it has 1 O at 1.00 Å. At a charge of −1, it has 1 S at 1.38 Å.", "Formation energy, not settled: 1.63 eV with the Fermi level in mid-gap (−1.99 eV at the valence-band top and −0.09 eV at the conduction-band bottom), with a chemical potential, counted from the element at 0 K, of −0.44 eV for H, in equilibrium with elemental S, solid Mg(OH)₂ from the Materials Project, solid MgSO₄·H₂O from the Materials Project and solid MgSO₄·7H₂O from the Materials Project. By these energies the crystal can't form from H₂, N₂ and O₂ at 1000 K and 1 bar (−0.71 eV for H, −1.03 eV for N and −1.10 eV for O), so the growth that needs the least of those gases is taken, whether or not it is the best. Where the energy is below zero, the defect would form until it had moved the Fermi level. From H₂ gas at 1000 K and 1 bar, whatever else that would form, H⁺ costs −1.72 eV with the Fermi level at the valence-band top.", "At a charge of 0 and −1 at least one starting structure didn't settle, or rearranged the whole cell, and is left out. Not every starting structure settled in the search for a distortion that traps an electron at a charge of +1, so a lower state at a charge of 0 may have been missed.", "These further numbers aren't settled. At a charge of 0 the search for a trapped electron found one that is bound by 3.43 eV, but without the electron that structure relaxes in PBEsol to 0.16 eV below the counted one at +1. The distortion that traps the electron costs 3.00 eV, so that its light would peak at 0.80 eV. With a calculated band mass of 0.5 free-electron masses, a hydrogen-like model would bind the electron at a charge of 0 by roughly 0.15 eV."], "on_the_method": {"known_error": "This sort of defect wasn't checked systematically, but donors' levels deeper than 0.1 eV were 0.4 eV from measured ones on average, and anion vacancies' 0.6 eV; formation energies were 0.5 eV off for Schottky and Frenkel pairs, nearly all in halides, and a like calculation of neutral oxygen vacancies was 0.8 eV off."}}, "run_times": {"this_property": ["Our DFT code, r²SCAN single point, 2 runs (76 atoms): 16 s (3×3×3 k-mesh) and 31 s (72 k-points) on 16 vCPUs (AMD EPYC).", "Our DFT code, r²SCAN single point with band energies, 4 runs (76 atoms): from 21 s (3×3×3 k-mesh, bands at 10 k-points) to 41 s (3×3×3 k-mesh, bands at 34 k-points) on 16 vCPUs, summing to 2.0 min.", "Our DFT code, HSE06 single point with band energies (76 atoms, 12 k-points, bands at 1 k-point): 2.6 min on 32 vCPUs (Intel Xeon).", "Our DFT code, r²SCAN DFPT Γ-point phonons, permittivity and Born charges with their ground state (76 atoms, 3×3×3 k-mesh, further k-points of its own for the field's response): 18 min on 16 vCPUs (Intel Xeon).", "pydefect, finite-size charge corrections, 21 runs: 2 to 4 s each on 4 vCPUs, summing to 62 s.", "Its runs, timed or not, include those on the perfect crystal, and any on an element, but not those behind its hull of competing phases."]}}